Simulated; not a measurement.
{"formula": "Hf", "space_group": "Im-3m", "property": "relaxed structure and formation energy", "method": {"name": "r²SCAN", "program": "dft", "known_error": "On elements in our tests, it missed measured volumes by 1.5% on average. Its competing phases and elements may have used one too. Put on one zero, their energies agreed within 0.13 meV per atom in nine of ten, but about one magnetic run in fifty ended in another state."}, "notes": ["A learned potential took the relaxation's first steps, and DFT finished it. No distortion of lower symmetry was looked for, except any that an order of spins or orbitals brings, so the crystal may be unstable against one.", "The values with spin–orbit coupling rest on a further run, with no atom moved. All the others leave it out.", "The hull is built from a list of measured and predicted phases of these elements, in the same method. Most of those were relaxed by a learned potential and then loosely by DFT, which in a few left the potential's cell as it was.", "In our tests the cohesive energies of 22 transition metals missed by 0.4 eV per atom on average, and a compound carries its elements' errors in proportion.", "The states at the Fermi level are averaged over about 0.1 eV.", "The formation energy is relative to hcp Hf.", "A real form can lie above another if it is made at high pressure or temperature. DFT can also misrank two forms, as r²SCAN puts rutile above anatase, and hcp Co above bcc."], "caution": "Some of these results are doubtful; see the notes after them.", "values": {"formation_energy_eV_per_atom": 0.208, "energy_above_hull_meV_per_atom": 208, "cohesive_energy_eV_per_atom": 6.15, "band_gap_eV": 0.0, "states_at_fermi_level_per_eV_per_atom": 1.79, "unenhanced_sommerfeld_coefficient_mJ_per_K2_per_mol_of_atoms": 4.21, "density_g_per_cm3": 13.38, "volume_Å3_per_atom": 22.16, "magnetic_order": "none", "formation_energy_with_spin_orbit_eV_per_atom": 0.208, "band_gap_with_spin_orbit_eV": 0.0, "states_at_fermi_level_with_spin_orbit_per_eV_per_atom": 1.81, "dimensions_of_bonding": 3, "is_polar": false, "nearest_neighbours_Å": {"Hf–Hf": 3.06}, "neighbours": {"Hf": "14 Hf (8 at 3.06 and 6 at 3.54 Å)"}}, "measured": ["The measured melting point is 2507 K (quoted by Cezairliyan and McClure, Journal of Research of the National Bureau of Standards Section A: Physics and Chemistry, 1976).", "Measured on Hf (P63/mmc): Sommerfeld coefficient 2.15 mJ/(K²·mol of atoms).", "Measured on Hf (α, A3, P63/mmc): Sommerfeld coefficient 2.21 mJ/(K²·mol of atoms).", "Measured on Hf (phase not stated): band gap 0 eV (a metal, no gap).", "Measured on Hf (P63/mmc): band gap 0 eV (a metal, no gap).", "Measured on Hf (P63/mmc): cohesive energy 6.35 eV per atom (0 K).", "Measured on Hf (P63/mmc): cohesive energy 619 kJ/mol (atomisation enthalpy).", "Measured on Hf (α, A3, P63/mmc): cohesive energy 148 kcal/mol, or 6.418 eV per atom (heat of sublimation at 298 K).", "Measured: density 12.61 g/cm³ (bcc, 2273 K).", "Measured on Hf (P63/mmc): volume 22.35 Å³/atom (diffraction).", "Measured on Hf (P63/mmc): volume 22.38 Å³/atom (diffraction)."], "structure": {"cell": {"a": 3.539}, "sites": [["Hf", "2a", 0, 0, 0]], "relaxed_in": "r²SCAN", "before_relaxation": {"source": "a calculated one from the Materials Project", "space_group": "Im-3m", "cell": {"a": 3.535}, "sites": [["Hf", "2a", 0, 0, 0]]}}, "notes_on_the_results": {"notes": ["In a separate calculation of its elastic constants at 0 K, a strain lowered the structure's energy, so it came out mechanically unstable. These values are for it undistorted.", "Another structure of this formula, a measured one (COD 1539076) in space group P6_3/mmc, lies 208 meV per atom below the crystal. That structure has a formation energy of 0.000 eV per atom and 22.4 Å³ per atom, and is listed with 2 atoms in its primitive cell. On its own mesh of k-points, that structure's gap is zero in r²SCAN.", "The relaxed crystal is itself among the listed phases, one from the Materials Project, and the Materials Project or the COD lists a sample in its space group.", "No lower state came from starting with parallel or opposed spins."]}, "run_times": {"relaxation_and_ground_state": ["r²SCAN single point, 5 runs: from 2 s (1 atom, 8×8×8 k-mesh, spin-polarised) to 9 s (2 atoms, 1,372 k-points, spin-polarised, light settings) on 4 vCPUs, summing to 22 s.", "r²SCAN relaxation, 2 runs (1 atom): 10 s (16×16×16 k-mesh, 4 steps) and 11 s (8,788 k-points, 5 steps) on 4 vCPUs.", "r²SCAN single point with band energies (1 atom, 13×13×13 k-mesh, bands at 298 k-points): 3 s on 4 vCPUs (AMD EPYC 9R45).", "r²SCAN single point with density of states (1 atom, 19×19×19 k-mesh): 4 s on 4 vCPUs (AMD EPYC 9R45).", "r²SCAN+SOC single point with density of states (1 atom, 19×19×19 k-mesh): 15 s on 4 vCPUs (Intel Xeon Platinum 8488C).", "Together these used 4.3 vCPU-minutes."]}}